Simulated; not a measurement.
{"formula": "Pt2AuAl4", "space_group": "C2/m", "property": "plasma frequency and Fermi velocity", "method": {"name": "r²SCAN", "program": "The DFT code and BoltzTraP2 26.3.1", "known_error": "In our tests on 28 metals, its plasma frequencies missed the measured ones by 13% in the median and were mostly too high, most of all in the magnets Fe and FeSn, at 1.7 and 2.6 times the measured."}, "notes": ["BoltzTraP2 interpolated the bands from 1256 irreducible k-points. The sums over the Fermi surface are at 300 K, without spin–orbit coupling. The plasma frequency is Drude's, unscreened. All electrons are taken to have one mean free path λ, which isn't calculated. Correlations that make electrons heavier are left out."], "values": {"plasma_frequency_eV": 6.4, "rms_fermi_velocity_1e5_m_per_s": 9.38, "resistivity_times_mean_free_path_1e-16_ohm_m2": 11.9, "lowest_plasma_frequency_eV": 3.77, "highest_plasma_frequency_eV": 8.1, "resistivity_times_mean_free_path_along_best_axis_1e-16_ohm_m2": 8.06, "resistivity_times_mean_free_path_along_worst_axis_1e-16_ohm_m2": 28.9}, "structure": {"cell": {"a": 7.323, "b": 3.614, "c": 9.38, "beta": 104.13}, "sites": [["Pt", "4i", 0.0951, 0, 0.3026], ["Au", "2a", 0, 0, 0], ["Al", "4i", 0.1809, 0, 0.585], ["Al", "4i", 0.36, 0, 0.1613]], "relaxed_in": "r²SCAN", "starting_structure": "a calculated one from the Alexandria database"}, "ground_state": {"method": "r²SCAN", "program": "dft", "energy_above_hull_meV_per_atom": 115, "magnetic_order": "none"}, "notes_on_the_results": {"notes": ["The plasma frequency is 8.10 eV at 2° from a, 6.58 along b and 3.77 at 2° from the normal to the ab plane, with a root mean square of 6.40. On their own k-mesh, these sums have 0.31 states per eV and atom at the Fermi level.", "The resistivity times λ is 8.06 × 10⁻¹⁶ Ω m² at 2° from a, 10.7 along b and 28.9 at 2° from the normal to the ab plane, with a harmonic mean of 11.9."]}, "run_times": {"this_property": ["r²SCAN single point with band energies, 5 runs (7 atoms, 405 k-points): from 7 s (bands at 320 k-points) to 15 s (bands at 466 k-points) on 16 vCPUs, summing to 50 s.", "BoltzTraP2, band interpolation and Boltzmann transport, 3 runs (7 atoms, 6 bands): from 16 s (198 irreducible k-points) to 16 s (1,256 irreducible k-points) on 4 vCPUs (AMD EPYC), summing to 48 s.", "Together these used 17 vCPU-minutes."]}}